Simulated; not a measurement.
{"formula": "Ra4AmO5", "space_group": "I4", "property": "Bader charges", "method": {"name": "r²SCAN, with Bader's analysis of the density", "program": "our DFT code", "known_error": "In our tests on over 100 crystals, our DFT code's and VASP's mean charges of an element differed by 0.01 e in the median, and by about 0.3 e at most, in perchlorates, where our DFT code's match a calculation with all the electrons."}, "notes": ["A Bader charge is not an oxidation state: in a salt it's usually smaller, and in an alloy it also counts how the atoms share the space.", "Our own script averages the atoms' charges, and gives any maximum of the density on a bond between two like atoms of a non-metal or metalloid to those atoms.", "Electrons between the atoms, as in an electride, count as an atom's unless the density has a maximum there.", "The values leave out spin–orbit coupling.", "The remaining notes are on the crystal's structure and ground state.", "Nearly all the compounds of Am and Ra from which the hull is built are copies of like elements' compounds, so a missing competing phase is likelier than usual.", "A partly filled 5f shell has several states in r²SCAN, and a calculation can end in one that is up to 0.1 eV per atom above the lowest, with another gap and another ranking of the magnetic orders. In our tests, r²SCAN's volumes for metals with moments on americium ran from 4 to 15% too large. In our tests against measurement, r²SCAN bound trivalent americium too weakly, by about 0.8 eV for each Am atom, and tetravalent by 0.4. So it can make americium divalent where it really isn't.", "The ground state's moments on americium are the spins alone, without the orbital moments that spin–orbit coupling brings. In trivalent americium, the usual kind, the orbital moment cancels the spin, so americium may really have no moment.", "DFT can miss strong correlation in the 5f bands of americium, so the real states at the Fermi level may be quite different.", "Without a U, r²SCAN can turn an insulating oxide or halide with moments into a metal.", "r²SCAN can give a metal moments that are too large, or that the real one lacks, and can choose the wrong order."], "structure": {"cell": {"a": 8.731, "c": 5.833}, "sites": [["Ra", "8c", 0.104, 0.2974, 0], ["Am", "2a", 0, 0, 0.4832], ["O", "2a", 0, 0, 0.1043], ["O", "8c", 0.0909, 0.2764, 0.5241]], "relaxed_in": "r²SCAN", "starting_structure": "a guess, made by putting other elements into another crystal's structure, with its cell estimated from like compounds, by learned potentials and a fit to DFT's volumes"}, "values": {"mean_charges_e": {"Ra": 1.47, "Am": 1.55, "O": -1.49}, "mean_basin_volumes_Å3": {"Ra": 28.6, "Am": 22.8, "O": 17.0}}, "ground_state": {"method": "r²SCAN", "program": "our DFT code", "energy_above_hull_meV_per_atom": 32, "magnetic_order": "antiferromagnetic"}, "notes_on_the_results": {"notes": ["The remaining notes are on the crystal's structure and ground state.", "Spin–orbit coupling takes the ground state's density of states at the Fermi level from 0.14 to 0.00 per eV per atom."]}, "run_times": {"this_property": ["Our DFT code, r²SCAN single point with Bader charges (20 atoms, 192 k-points, spin-polarised): 93 s on 16 vCPUs (Intel Xeon)."]}}